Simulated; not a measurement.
{"formula": "InMoO4F", "space_group": "C2/m", "property": "electronic permittivity and Born charges", "method": {"name": "HSE06 perturbation theory, with the ions held, on the structure from r²SCAN", "program": "dft", "known_error": "In our tests of HSE06 on 19 crystals without moments, the electronic permittivity was typically 2% from the measured one, and at worst 35% too low."}, "notes": ["The indices and the reflectance, at normal incidence, hold well below the gap and above the vibrations, and the polarisability is by Clausius and Mossotti's relation. A single permittivity is a mean over directions, and the single index and the reflectance follow from the mean electronic permittivity. The principal indices are listed lowest first, and the birefringence is their spread.", "Tensors have x along a and y in the plane of a and b, and a Born tensor is that of the atom at its site's listed position, with a row for each direction of the field. An element's sites are numbered in the structure's order.", "The structure's stability wasn't tested in HSE06.", "The remaining notes are on the crystal's structure and ground state.", "In a wide-gap oxide of Ti, V, Nb, Ta, Mo or W, the gap in r²SCAN is typically 0 to 15% below the measured edge of absorption, by our tests."], "values": {"electronic_permittivity": 2.82, "refractive_index": 1.68, "principal_refractive_indices": [1.651, 1.662, 1.723], "birefringence": 0.072, "reflectance_below_the_gap": 0.064, "electronic_polarisability_Å3_per_formula_unit": 10.8, "electronic_permittivity_tensor": [[2.75, 0, 0.02], [0, 2.97, 0], [0.02, 0, 2.74]], "born_charges_e": [{"site": "In", "mean": 4.05, "tensor": [[3.65, 0, 0.51], [0, 4.5, 0], [0.2, 0, 4.0]]}, {"site": "Mo", "mean": 4.08, "tensor": [[4.11, 0, -0.31], [0, 4.25, 0], [0.03, 0, 3.87]]}, {"site": "O1", "mean": -1.57, "tensor": [[-0.7, 0, -0.2], [0, -0.8, 0], [-0.15, 0, -3.21]]}, {"site": "O2", "mean": -1.78, "tensor": [[-3.9, 0, -0.53], [0, -0.71, 0], [-0.28, 0, -0.75]]}, {"site": "O3", "mean": -1.76, "tensor": [[-1.02, 1.16, 0.35], [0.85, -3.16, -0.82], [0.28, -0.74, -1.1]]}, {"site": "F", "mean": -1.25, "tensor": [[-1.12, 0, -0.19], [0, -0.93, 0], [-0.37, 0, -1.71]]}]}, "structure": {"cell": {"a": 9.12, "b": 7.111, "c": 8.346, "beta": 118.08}, "sites": [["In", "4i", 0.1782, 0, 0.1925], ["Mo", "4i", 0.3617, 0, 0.7035], ["O", "4i", 0.2234, 0, 0.468], ["O", "4i", 0.4331, 0, 0.2636], ["O", "8j", 0.1721, 0.2986, 0.1957], ["F", "4i", 0.0833, 0, 0.9089]], "relaxed_in": "r²SCAN", "starting_structure": "a calculated one from the Alexandria database"}, "ground_state": {"method": "r²SCAN", "program": "dft", "energy_above_hull_meV_per_atom": 11, "magnetic_order": "none"}, "run_times": {"this_property": ["HSE06 single point (14 atoms, 12 k-points): 14 s on 16 vCPUs (Intel Xeon).", "HSE06 DFPT permittivity and Born charges with their ground state (14 atoms, 12 k-points, further k-points of its own for the field's response): 1.9 min on 16 vCPUs (Intel Xeon).", "Together these used 34 vCPU-minutes."]}}